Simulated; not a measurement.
{"formula": "Ca4Ta2O9", "space_group": "P2_1/c", "property": "surface energy and band edges", "of": {"face": "(1 0 -2)", "terminations": ["Ca2O, with O at 0.18 Å beneath it as cut", "CaO, with 2 O at 1.35 Å beneath it as cut"]}, "method": {"name": "r²SCAN on a slab, with HSE06 for the band edges that are marked so", "program": "dft", "known_error": "In our tests on ten faces, ionisation energies were on average 0.4 eV off in HSE06 and 0.8 in r²SCAN, and up to 1.1 and 1.7 too low (MgO), and seven faces' affinities 0.3 and 0.4 eV off on average, and up to 0.9 and 1.2; the surface energy is untested."}, "notes": ["The band edges are the crystal's own, and leave out the face's states in the gap, which either side may hold.", "The cut breaks 25.1 Ca–O (2.28 to 2.93 Å) and 2.1 Ta–O (2.09 Å) bonds per nm², besides 2.1 Ca–O (3.14 Å) contacts, for the two new faces together.", "The slab's two sides differ, so its energy and stress are their means, and any pair of numbers is in the order of the terminations.", "The slab is bare and stoichiometric. A learned potential (PET-OMat) chose its cut and starting positions, from which r²SCAN relaxed it, with its middle held. A reconstruction may have been missed.", "The values leave out spin–orbit coupling.", "The remaining notes are on the crystal's structure and ground state.", "In a wide-gap oxide of Ti, V, Nb, Ta, Mo or W, the gap in r²SCAN is typically 0 to 15% below the measured edge of absorption, by our tests."], "values": {"mean_surface_energy_J_per_m2": 1.21, "ionisation_energy_eV": [5.19, 5.65], "electron_affinity_eV": [0.67, 1.13], "ionisation_energy_hse06_eV": [5.93, 6.38], "electron_affinity_hse06_eV": [0.32, 0.77], "filled_surface_states_above_valence_top_eV": 0.32, "mean_tensile_surface_stress_averaged_over_directions_N_per_m": -0.6, "outer_atoms_move_out_from_slab_middle_A": [{"O": -0.09, "Ca": -0.32}, {"O": 0.07, "Ca": -0.28}]}, "structure": {"cell": {"a": 9.807, "b": 5.519, "c": 17.045, "beta": 124.04}, "sites": [["Ca", "2a", 0, 0, 0], ["Ca", "2d", 0.5, 0, 0.5], ["Ca", "4e", 0.0463, 0.0195, 0.3951], ["Ca", "4e", 0.2854, 0.5032, 0.7709], ["Ca", "4e", 0.3773, 0.0183, 0.0715], ["Ta", "4e", 0.174, 0.5079, 0.3358], ["Ta", "4e", 0.3322, 0.5105, 0.1642], ["O", "4e", 0.0458, 0.6989, 0.7498], ["O", "4e", 0.1226, 0.6153, 0.4238], ["O", "4e", 0.1719, 0.1701, 0.5533], ["O", "4e", 0.198, 0.7037, 0.6293], ["O", "4e", 0.2236, 0.0923, 0.735], ["O", "4e", 0.2637, 0.2102, 0.4037], ["O", "4e", 0.378, 0.6783, 0.3987], ["O", "4e", 0.4434, 0.6182, 0.1069], ["O", "4e", 0.48, 0.2088, 0.2175]], "relaxed_in": "r²SCAN", "starting_structure": "a calculated one from the Materials Project", "slab": {"atoms": 180, "thickness_A": 24.0, "surface_cell": {"a": 5.52, "b": 17.35, "gamma": 90.0}}}, "ground_state": {"method": "r²SCAN", "program": "dft", "energy_above_hull_meV_per_atom": 0, "magnetic_order": "none"}, "notes_on_the_results": {"notes": ["Another cut of this face gives 1.26 J/m², as the mean of its two sides."]}, "run_times": {"this_property": ["The learned potential PET-OMat, first guess at the structure, which DFT may not use (60 atoms): 16 s on 4 vCPUs (AMD EPYC).", "The learned potential PET-OMat, screening and relaxations of candidate slabs, 4 runs: from 2.8 min (at most 128 atoms, 1 face) to 7.9 min (at most 128 atoms, 8 faces) on 16 vCPUs (AMD EPYC), summing to 23 min.", "r²SCAN relaxation in a fixed cell, 8 runs (cell with vacuum): from 8.4 min (120 atoms, 3 k-points, 6 steps) to 36 min (180 atoms, 3 k-points, 8 steps) on 16 vCPUs, summing to 2.4 h.", "r²SCAN single point, 18 runs: from 15 s (60 atoms, 24 k-points) to 11 min (180 atoms, 8 k-points, cell with vacuum) on 16 vCPUs, summing to 71 min.", "r²SCAN single point with band energies, 6 runs: from 13 s (60 atoms, 12 k-points, bands at 1 k-point) to 44 min (180 atoms, 8 k-points, bands at 18 k-points, cell with vacuum) on 16 vCPUs, summing to 2.1 h.", "HSE06 single point with band energies (60 atoms, 8 k-points, bands at 3 k-points): 3.1 min on 32 vCPUs (AMD EPYC).", "HSE06 single point, 3 runs (120 atoms, 3 k-points, cell with vacuum): 14 to 34 min each on 32 vCPUs (AMD EPYC), summing to 81 min.", "HSE06 single point (60 atoms, 6 k-points, cell with vacuum): 31 min on 16 vCPUs (AMD EPYC).", "Together these used 149 vCPU-hours.", "These runs were for 4 cuts of its faces together."]}}